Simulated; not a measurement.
{"formula": "Li6NBr3", "space_group": "Ibca", "property": "point defect", "of": {"defect": "interstitial H"}, "method": {"name": "HSE06 supercell at one k-point, with the atoms held where r²SCAN left them after a search in PBEsol, and corrected for its size", "program": "VASP 6.6.1, with our DFT code for the band gap and the permittivities, and pydefect 0.10.1 for the correction", "known_error": "Hydrogen's levels were 0.09 eV from measured ones on average in eight semiconductors, though in wide gaps it came out deep where a shallow state is also seen."}, "notes": ["Charges from +1 to −1 were calculated, in a supercell of 80 atoms whose images lie 11.4 Å apart. There, at one mean-value k-point, away from Γ, VASP relaxed 14 defect structures with PBEsol, and then, with r²SCAN, the best at each charge that the defect held. A relaxation stops, often at its first step in the second functional, once it is predicted to gain under 4 meV more in the first or 8 meV in the second, and that gain is counted. One that runs out of steps may have up to 50 meV left. The size correction (after Kumagai and Oba) uses a static permittivity of 8.0 to 8.2 by axis.", "Only its likeliest places were calculated, so a lower one may have been missed. Only the nearest neighbours are listed, so longer bonds may be left out.", "The remaining notes are on the crystal's structure and ground state.", "The gap in r²SCAN is typically 20 to 30% too narrow, by our tests."], "caution": "Some of these results are doubtful; see the notes after them.", "structure": {"cell": {"a": 11.409, "b": 11.508, "c": 22.569}, "sites": [["Li", "16f", 0.0649, 0.1058, 0.0578], ["Li", "16f", 0.1066, 0.1114, 0.4646], ["Li", "16f", 0.1123, 0.0667, 0.9465], ["Li", "16f", 0.1358, 0.142, 0.2191], ["Li", "16f", 0.1462, 0.1792, 0.8067], ["Li", "16f", 0.1839, 0.1442, 0.6934], ["N", "8a", 0, 0, 0], ["N", "8b", 0.25, 0.25, 0.25], ["Br", "8c", 0.4713, 0, 0.25], ["Br", "8d", 0.25, 0.2306, 0], ["Br", "8e", 0, 0.25, 0.1368], ["Br", "8e", 0, 0.25, 0.3857], ["Br", "16f", 0.231, 0.0102, 0.127]], "relaxed_in": "r²SCAN", "starting_structure": "a calculated one from the Materials Project"}, "values": {"host_band_gap_eV": 3.49, "stable_charges": [1, -1], "transition_levels": [{"charges": "+1/-1", "above_valence_band_eV": 2.55, "below_conduction_band_eV": 0.93}]}, "ground_state": {"method": "r²SCAN", "program": "our DFT code", "energy_above_hull_meV_per_atom": 8, "magnetic_order": "none"}, "notes_on_the_results": {"notes": ["VASP then ran HSE06 on three of the defect's structures and on the perfect cell, with the atoms held. Those are the states that were stable in r²SCAN or might become so, and the hybrid hasn't tested any other charge. The valence-band top is the perfect cell's highest level, moved by r²SCAN's step from its k-point to the true top, and the gap of 3.5 eV is HSE06's by our DFT code.", "As the Fermi level rises through the gap, the defect's charge goes from +1 to −1. (+1/−1) lies 2.55 eV above the valence-band top and 0.93 eV below the conduction-band bottom. It takes more than one electron at once (negative U), and there the charge 0 lies 0.85 eV higher by a hydrogen-like estimate.", "Counting from the valence-band top, the study from r²SCAN's energies, in the same gap, has (+1/−1) at 2.52 eV.", "At a charge of +1, it has 1 N at 1.03 Å. At a charge of −1, it has 4 Li at 1.82 Å.", "HSE06 often makes so wide a gap too narrow, by a few tenths of an eV or, in the widest, by over 2 eV, so levels may lie further from one edge or both than is given, and one just inside the true gap may be missed."]}, "run_times": {"this_property": ["Our DFT code, r²SCAN single point (80 atoms, 9 k-points): 12 s on 16 vCPUs (AMD EPYC).", "Our DFT code, HSE06 single point (80 atoms, 4 k-points): 5.3 min on 32 vCPUs (AMD EPYC).", "Our DFT code, r²SCAN single point with band energies (80 atoms, 16 k-points, bands at 4 k-points): 20 s on 16 vCPUs (AMD EPYC).", "Our DFT code, r²SCAN DFPT Γ-point phonons, permittivity and Born charges with their ground state (80 atoms, 16 k-points, further k-points of its own for the field's response): 9.6 min on 16 vCPUs (AMD EPYC).", "pydefect, finite-size charge corrections, 16 runs: 2 to 4 s each on 4 vCPUs (AMD EPYC), summing to 42 s.", "Its runs, timed or not, include those on the perfect crystal, and the semilocal search for the defect's structures."]}}